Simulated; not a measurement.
{"title": "ClF₃ breaking its Cl–F bond, on bare TiN(100)", "sort": "an etchant's dissociation", "process": "chemical etching, by neutral molecules or atoms in a vacuum, with no ions, light or solvent", "equation": "the surface + ClF₃(g) → Cl (on 1 Ti) + 3 F (each on 1 Ti)", "notation": "A star marks an atom that is bound to the rest of the solid, a dot a dangling bond, and (g) one molecule or atom in the gas.", "surface": "bare TiN(100).", "molecules": ["ClF₃, chlorine trifluoride"], "series": [{"series": "A molecule breaks one of its bonds on a bare surface (the surface: bare TiN(100))", "what_changes": "the etchant", "here": "ClF₃"}, {"series": "A molecule breaks one of its bonds on a bare surface (the etchant: ClF₃)", "what_changes": "the surface and its site", "here": "bare TiN(100)"}], "method": {"slab": "The slab was cut from the bulk crystal, with 4 atomic layers. The lowest 2 are held at the bulk's places. For this record DFT relaxed all but the 52 held atoms of the slab's 104 (Ti₅₂N₅₂), in a periodic cell of 10.77 by 10.77 Å at 90° (1.16 nm²) that is 25 Å high.", "dft": "Plane-wave PAW DFT, with a cutoff of 570 eV (around which the plane waves fade out), a 3×3 mesh of k-points centred on Γ, Gaussian smearing of 0.2 eV and a dipole correction. Each gas is one molecule in a box, at the same cutoff. Structures were converged on r²SCAN+rVV10's own forces, to 0.03 eV/Å unless a doubt says otherwise, by our optimiser, in which a learned potential only chooses the next point. Each energy is then a single point with a search for lower electronic states, magnetic ones included. The values in rev-vdW-DF2 and RPBE are such single points on r²SCAN+rVV10's structures, and not those methods' own minima or saddles. RPBE has no dispersion term, so can put a state that dispersion binds, as it does a large adsorbed molecule, far too high.", "search": "Paths were searched with the potential PET-MAD (PET-MAD-S 1.6, learned from r²SCAN without spin), with D3(BJ) added. From 6 choices of reacting atoms it relaxed 80 poses with the bonds half made, tried to climb from 0 of them to saddles, and drove the bonds from 10 other starts, and found 10 paths, repeats included. The choices were of these sorts: with only F drawn to Ti; with F drawn to Ti and Cl to N; with F drawn to Ti and Cl to Ti. One of the lowest paths was then tried in DFT. A lower path, or another reaction altogether, may exist. Any barrier between the gas and the path's start wasn't searched for in DFT. Beside those counts, a second search from 20 new starts, with another learned potential, offered DFT no further path. The lowest product was sought from poses of the whole gas, and then by 829 relaxations in another learned potential, with the fragments set down at random sites or as in like cases' products. DFT relaxed 3 of the forms that those searches gave. The times that are listed leave out those searches' runs on the potentials.", "zero_point_terms": "They are harmonic, from the vibrations of 14 atoms at and around the reacting bonds, with all the others held.", "warnings": "The optimiser's points go through the program's interface for dynamics, which can warn of a trajectory's energy whenever the search jumps to an unrelated structure. A real change of electronic state at a given structure shows against its single point, and is then listed as a doubt."}, "known_errors": ["This sort of step hasn't been checked against measurements. Where 17 saddles from the same search were set against experiments, mostly for small molecules on silicon and metals, r²SCAN+rVV10's energy from the gas was off by 0.38 eV on average (70% of their mean size), and too low in 16. In a related check of 14 measured bonds of H, O, Cl and I atoms to metals, r²SCAN+rVV10 overbound by a mean 12% (28% in the four with a halogen), where RPBE erred by 5%.", "In a random 44 steps with a whole barrier, a harder search from another seed moved that by a mean 0.04 eV (3%), and lowered no highest saddle by over 0.05 eV, but in two it found only a barrier 0.3 or 0.5 eV (5 or 48%) higher. Of eight with a partial or stray path, it lowered one by 1.05 eV (75% of those barriers' mean). Of 11 with no barrier, it gave a saddle in one. ", "Energies are electronic ones, extrapolated to no smearing, with no zero-point, thermal or entropy terms and no spin–orbit coupling. They hold for this slab and coverage, and the slab's size wasn't varied for this case.", "In tests on other adsorbates, a slab of six layers bound them less strongly than this one, by a mean 0.09 eV in r²SCAN+rVV10 (1 to 11%)."], "doubts": ["Some of these results are doubtful; see the notes after them."], "reacting_bonds": {"mechanism_searched": "One Cl–F bond parts. The halves were drawn towards open atoms of the surface, but are free to end anywhere, or to part further.", "site_and_mechanism": "with F drawn to Ti and Cl to N", "bonds_to_break": ["F106–Cl105"], "pairs_that_the_search_drew_together": ["Ti79–F106", "N92–Cl105"]}, "outcome": "No barrier was found along this path. DFT followed it downhill to the reacted state. It starts 1.68 eV below the reactants apart, with the gas's nearest atom 3.3 Å from one of the surface's. The lowest product found with the same fragments as the path's end is another form of Cl (on 1 Ti) + 3 F (each on 1 Ti). A separate search gave no usable product with just one of the gas's bonds parted.", "values": [{"quantity": "barrier from the path's start to its end", "definition": "No saddle was found, in r²SCAN+rVV10. The other methods didn't test that.", "eV": {"r²SCAN+rVV10": 0.0}}, {"quantity": "reaction energy", "definition": "The energy of the path's end less that of the reactants apart. It's negative where the step releases energy. The product is the minimum in which this path ends, and may not be the lowest.", "eV": {"r²SCAN+rVV10": -13.8, "rev-vdW-DF2": -12.47, "RPBE": -11.83}, "agreement": "The slab's 2 methods with dispersion agree on the sign, and span 1.33 eV, or 10% of r²SCAN+rVV10's value. RPBE, without dispersion, has the same sign as r²SCAN+rVV10.", "zero_point_term_to_add_eV": {"r²SCAN+rVV10": 0.0}}, {"quantity": "reaction energy to the lowest product found", "definition": "The energy of splitting into the same fragments, to the lowest product of a separate search over sites and conformers, which a learned potential proposed and DFT relaxed. No path to that product was calculated. This case's series take this value. In it Cl105 is bonded to Ti88; F106 is bonded to Ti79; F107 is bonded to Ti81; F108 is bonded to Ti86.", "eV": {"r²SCAN+rVV10": -14.14, "rev-vdW-DF2": -12.8, "RPBE": -12.27}, "agreement": "The slab's 2 methods with dispersion agree on the sign, and span 1.34 eV, or 9% of r²SCAN+rVV10's value. RPBE, without dispersion, has the same sign as r²SCAN+rVV10."}], "states": {"about": "All of these are r²SCAN+rVV10's, unless a key names another method. An atom's number is its place in the cell, and a bonded neighbour is any atom within about 1.3 times the sum of the covalent radii, which at a saddle can be a mere contact. Energies count from the surface before the step, with any arriving gas far away. Where a molecule has no bound empty level, its LUMO is a state of its box. A d band's centre is taken from 10 eV below the Fermi level to 5 eV above. The dipole is the whole cell's, and is positive where its positive end is on top.", "in_order": [{"state": "the surface before the step", "is": "a minimum", "bonded_neighbours_Å": {"Ti79": "N66 2.00, N104 2.12, N101 2.12, N92 2.12, N102 2.12", "N92": "Ti80 2.12, Ti83 2.12, Ti84 2.12, Ti79 2.12, Ti58 2.16"}, "bader_charges_e": {"Ti79": 1.84, "N92": -1.78}, "work_function_eV": 2.79, "d_band_centres_from_the_fermi_level_eV": {"Ti79": 0.6}, "dipole_e_Å": -0.14}, {"state": "the arriving gas", "is": "a molecule of ClF₃", "lengths_Å": {"F106–Cl105": 1.71}, "bonded_neighbours_Å": {"Cl105": "F107 1.61, F106 1.71, F108 1.71", "F106": "Cl105 1.71"}, "bader_charges_e": {"Cl105": 1.31, "F106": -0.47}, "homo_lumo_gap_eV": {"r²SCAN+rVV10": 3.45}}, {"state": "the path's start", "is": "no minimum, but the point from which DFT's free relaxation began, as the potential's search placed it", "energy_eV": -1.68, "lengths_Å": {"F106–Cl105": 1.9, "Ti79–F106": 3.26, "N92–Cl105": 3.89}, "other_bonds_since_the_reactants": "Cl105–F107 parted"}, {"state": "the path's end", "is": "a minimum", "energy_eV": -13.8, "lengths_Å": {"F106–Cl105": 3.17, "Ti79–F106": 1.78, "N92–Cl105": 3.25}, "bonded_neighbours_Å": {"Ti79": "F106 1.78, N92 2.13, N102 2.13, N104 2.14, N101 2.14, N66 2.28", "N92": "Ti58 2.08, Ti83 2.12, Ti84 2.12, Ti79 2.13, Ti80 2.14", "Cl105": "Ti80 2.26", "F106": "Ti79 1.78"}, "bader_charges_e": {"Ti79": 2.08, "N92": -1.68, "Cl105": -0.59, "F106": -0.64, "sum over the atoms from the gas": -2.53}, "work_function_eV": 4.83, "dipole_e_Å": -1.47, "other_bonds_since_the_reactants": "Ti80–Cl105, Ti83–F107 and Ti86–F108 formed, and Cl105–F107 and Cl105–F108 parted"}]}, "structures": {"about": "Positions in Å of the reacting groups and the atoms that hold them, with the vacuum along +z. The minima and saddles are r²SCAN+rVV10's. The slab is periodic in its plane, so two bonded atoms may be printed a cell apart.", "the path's start": "Ti58 11.18 8.70 10.24; N66 9.11 8.28 10.28; Ti79 9.12 8.28 12.34; Ti80 10.77 10.76 12.27; Ti83 11.60 6.63 12.27; Ti84 13.25 9.11 12.27; Ti86 12.43 13.25 12.25; N92 11.19 8.70 12.37; N101 7.04 7.87 12.38; N102 8.70 10.36 12.38; N104 9.53 6.21 12.38; Cl105 10.93 8.94 16.25; F106 9.28 8.27 15.60; F107 11.45 7.07 17.21; F108 12.46 9.63 16.80", "the path's end": "Ti58 11.16 8.70 10.24; N66 9.11 8.29 10.27; Ti79 9.11 8.28 12.55; Ti80 10.76 10.78 12.51; Ti83 11.59 6.63 12.56; Ti84 13.26 9.11 12.24; Ti86 12.43 13.25 12.56; N92 11.18 8.69 12.31; N101 7.02 7.86 12.32; N102 8.68 10.36 12.32; N104 9.53 6.20 12.32; Cl105 10.76 10.77 14.78; F106 8.97 8.19 14.33; F107 11.65 6.59 14.34; F108 12.51 13.38 14.34"}, "notes_on_the_results": {"doubts": ["By the path's end, Cl105–F107 and Cl105–F108 parted too. The search didn't ask for that, and the energies include it."]}, "run_times": ["search for the step's paths with the learned potential PET-MAD and D3(BJ) (108 atoms): 329 s on 16 vCPUs (Intel Xeon).", "starts for a second search with the learned potential PET-MAD and D3(BJ) (108 atoms): 451 s on 8 vCPUs (AMD EPYC).", "searches for saddles and their ends with a learned potential, and not DFT (108 atoms): 10 s on one shared H100.", "r²SCAN+rVV10 relaxation, with the learned potential PET-MAD choosing the steps, 4 runs (104 to 108 atoms): 124 to 1,428 s each on 16 vCPUs (AMD EPYC, AMD EPYC 9755, Intel Xeon 6975P-C).", "r²SCAN+rVV10 single point, with a search for lower electronic states, 6 runs (104 to 108 atoms): 676 to 2,648 s each on 16 vCPUs (AMD EPYC, AMD EPYC 9755, Intel Xeon, Intel Xeon 6975P-C).", "r²SCAN+rVV10 relaxation of a molecule in the DFT code, with the learned potential PET-MAD choosing the steps (4 atoms): 16 s on 8 vCPUs (AMD EPYC).", "r²SCAN+rVV10 single point of a molecule in the DFT code, with a search for lower electronic states (4 atoms): 16 s on 8 vCPUs (AMD EPYC).", "r²SCAN+rVV10 search for saddles and their ends in the DFT code, with the learned potential PET-MAD choosing the steps (108 atoms): 2,908 s on 16 vCPUs (Intel Xeon 6975P-C).", "r²SCAN+rVV10 search for saddles and their ends in the DFT code, with the learned potential PET-MAD choosing the steps (108 atoms): 2,893 s on 32 vCPUs (AMD EPYC).", "r²SCAN+rVV10 single point, with a search for lower electronic states, 2 runs (108 atoms): 439 to 606 s each on 32 vCPUs (AMD EPYC, AMD EPYC 9755).", "rev-vdW-DF2 single point, with a search for lower electronic states, 3 runs (104 to 108 atoms): 318 to 711 s each on 16 vCPUs (AMD EPYC, Intel Xeon, Intel Xeon 6975P-C).", "RPBE single point, with a search for lower electronic states, 3 runs (104 to 108 atoms): 340 to 766 s each on 16 vCPUs (AMD EPYC, Intel Xeon, Intel Xeon 6975P-C).", "rev-vdW-DF2 single point of a molecule in the DFT code, with a search for lower electronic states (4 atoms): 15 s on 8 vCPUs (AMD EPYC).", "RPBE single point of a molecule in the DFT code, with a search for lower electronic states (4 atoms): 6 s on 8 vCPUs (AMD EPYC).", "r²SCAN+rVV10 force constants by finite differences in the DFT code, 2 runs (104 to 108 atoms): 2,523 to 9,848 s each on 16 vCPUs (AMD EPYC, Intel Xeon).", "r²SCAN+rVV10 force constants by finite differences in the DFT code (4 atoms): 137 s on 8 vCPUs (Intel Xeon)."]}